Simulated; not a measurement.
{"formula": "Ca3ScMg4", "space_group": "P4/mmm", "property": "optical response and colour of a metal", "method": {"name": "r²SCAN", "program": "dft", "known_error": "In our tests on 21 metals, its reflectance near 633 nm missed the measured one by 4 percentage points in the median, but by 19 to 28 in copper, TiN and AuAl₂, and in an earlier test by 38 in VN."}, "notes": ["The spectrum is that of independent particles, without local fields or spin–orbit coupling. The free electrons' damping isn't calculated, but taken as 0.1 eV. The transitions between bands are smeared by 0.1 eV, and their lifetimes, which would smooth peaks and dips, are left out.", "A reflectance is a flat surface's at normal incidence, and the colour is that of its mirror reflection in daylight. They and ε are means over polarisations. The film is free-standing and has that mean ε, and the sunlight is AM1.5G. The sphere is far smaller than the wavelength, and a value for a range is a mean over photon energy. The dip is the lowest clear local minimum from 390 to 750 nm, and its place is only rough.", "These are the figures of the magnetic order that is given, and can change much with that order. The plasma energy and colour can be far off if the moments are false.", "The lowest plasmon is taken as the first energy at which ε₁ rises through zero with an ε₂ under 2, or under 5 if that zero is sharp. The strongest peak of energy loss can lie far higher. Over 8 eV ε₁ often grazes zero, so the plasmon can be many eV wide, and another zero could have counted. Its energy hasn't been tested against measurement."], "caution": "The crystal's structure or ground state is in some doubt; see the notes after the results.", "values": {"unscreened_plasma_energy_of_free_electrons_eV": 4.55, "least_unscreened_plasma_energy_over_polarisations_eV": 4.29, "polarisation_of_plasmon_and_onset": "none, as they are those of the mean ε", "lowest_plasmon_eV": 10.14, "interband_onset_eV": null, "reflectance_percent": {"450 nm": 53, "550 nm": 54, "633 nm": 57, "650 nm": 58}, "permittivity_at_633_nm": {"ε1": -5.5, "ε2": 9.3}, "dip_in_reflectance": {"wavelength_nm": 430, "reflectance_percent": 52}, "interband_ε2": {"0.5 eV": 45, "0.75 eV": 22, "1 eV": 18, "1.25 eV": 13, "1.5 eV": 10, "2 eV": 9.1, "3 eV": 7.2, "5 eV": 3.0}, "plasmonic_quality_−ε1/ε2_at_633_nm": 0.59, "colour_CIELAB": {"L*": 79, "a*": 2, "b*": 1, "C*": 2}, "sunlight_absorbed_by_an_opaque_piece_percent": 34, "daylight_through_a_10_nm_film_percent": 41, "width_of_hyperbolic_range_eV": 0.0, "absorption_of_a_small_sphere_in_water_um2_per_um3": {"400 to 700 nm": 31, "700 to 1350 nm": 7.6}, "mean_interband_ε2_from_800_to_2500_nm": 19}, "structure": {"cell": {"a": 3.803, "c": 16.088}, "sites": [["Ca", "1a", 0, 0, 0], ["Ca", "2g", 0, 0, 0.2647], ["Sc", "1b", 0, 0, 0.5], ["Mg", "2h", 0.5, 0.5, 0.1316], ["Mg", "2h", 0.5, 0.5, 0.397]], "relaxed_in": "r²SCAN", "starting_structure": "a calculated one from the Alexandria database"}, "ground_state": {"method": "r²SCAN", "program": "dft", "energy_above_hull_meV_per_atom": 44, "magnetic_order": "ferromagnetic", "kind_of_order_is_decided_in_this_method": false}, "notes_on_the_results": {"notes": ["The free electrons' plasma energy is 4.55 eV (4.7 across c and 4.3 along c). With the transitions between bands, the lowest plasmon lies at 10.14 eV, where the mean ε₁ rises through zero and ε₂, with the free electrons' part, is 0.14.", "The mean ε₂ of the transitions between bands is already over 1 at 0.3 eV, the lowest energy that is looked at, so no onset is given. A clear window, in which it stays under 1 just above the plasmon, is looked for only where the plasmon lies under 5 eV.", "The absorption of a small sphere of it in water has no strong, clear peak between 0.5 and 5 eV, but rises to 124 μm² per μm³ by 5 eV. The sphere's plasmon needs ε₁ near −3.5 and a small ε₂.", "The remaining notes are on the crystal's structure and ground state.", "The magnetic order is undecided, since the lowest states are too close to rank with confidence. DFT often gives a metal weak moments that the real one lacks, so this one's may not be real."]}, "run_times": {"this_property": ["r²SCAN single point with independent-particle optics (8 atoms, 392 k-points, 128 bands, k·p interpolation between the k-points, spin-polarised): 2.9 min on 4 vCPUs (AMD EPYC)."]}}